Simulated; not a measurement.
{"formula": "Pd8AgAs2", "space_group": "C2/m", "property": "Bader charges", "method": {"name": "r²SCAN, with Bader's analysis of the density", "program": "our DFT code", "known_error": "In our tests on over 100 crystals, our DFT code's and VASP's mean charges of an element differed by 0.01 e in the median, and by about 0.3 e at most, in perchlorates, where our DFT code's match a calculation with all the electrons."}, "notes": ["A Bader charge is not an oxidation state: in a salt it's usually smaller, and in an alloy it also counts how the atoms share the space.", "Our own script averages the atoms' charges, and gives any maximum of the density on a bond between two like atoms of a non-metal or metalloid to those atoms.", "Electrons between the atoms, as in an electride, count as an atom's unless the density has a maximum there."], "structure": {"cell": {"a": 7.423, "b": 11.031, "c": 4.471, "beta": 106.44}, "sites": [["Pd", "4g", 0, 0.244, 0], ["Pd", "4i", 0.3816, 0, 0.1774], ["Pd", "8j", 0.1952, 0.1256, 0.5922], ["Ag", "2a", 0, 0, 0], ["As", "4h", 0, 0.3223, 0.5]], "relaxed_in": "r²SCAN", "starting_structure": "a calculated one from the Alexandria database"}, "values": {"mean_charges_e": {"Pd": -0.08, "Ag": 0.09, "As": 0.26}, "mean_basin_volumes_Å3": {"Pd": 16.6, "Ag": 16.2, "As": 13.4}}, "ground_state": {"method": "r²SCAN", "program": "our DFT code", "energy_above_hull_meV_per_atom": 38, "magnetic_order": "none"}, "run_times": {"this_property": ["Our DFT code, r²SCAN single point with Bader charges (11 atoms, 540 k-points): 29 s on 16 vCPUs (Intel Xeon)."]}}